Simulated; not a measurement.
{"material": "amorphous SiO₂/largely crystalline HfO₂ with an oxide layer of 75% Ce and 25% V", "family": "dipole layers between amorphous silica and largely crystalline hafnia", "design": {"dopant": "V", "codopant": "Ce", "share": 75}, "added_cations_1e14_per_cm2": {"Ce": 5.44, "V": 1.81}, "method": "Learned potentials made this structure. NEP89 quenched the two films, and PET-MAD relaxed them, and then, with every mass set to 25 u, melted the middle of the stack at 5000 K, held it at 3200 K for 4.5 ps, cooled it to 1400 K in 9 ps and then to 100 K, and relaxed it. r²SCAN at 500 eV (PAW, Γ point, dipole correction) then relaxed it for up to 12 steps, towards 0.12 eV/Å. Atoms tagged 0 stayed where the potentials put them, and those tagged 2 moved as one body. The undoped stacks' and crystalline oxides' values were calculated beforehand in the DFT code, with the same PAW files. A threshold shift is the vacuum step of a blank, which is the same stack with a layer of HfO₂, less this stack's.", "check_against_measurements": "This method missed its check: for six elements, differences between mean shifts were 0.32 V off, where 0.25 was allowed and predicting no change gives 0.44. That supports a large change's direction, and not its size. The other quantities are unchecked. No measured shift was compared for Ce. No measured shift was compared for V.", "limits": "There is no silicon channel, gate metal or fixed charge, and the layer was put at the interface by hand. The potentials have no explicit long-range electrostatics. PET-MAD's energies favour large dipoles more than r²SCAN's do, so it probably exaggerates differences between layers. The slab's free faces can set its gap. The melt's height is fixed by an assumed volume for each oxide, which the added thickness mostly repeats.", "note": "This is one small glass. Its step scatters from glass to glass by 0.6 to 1.2 V, depending on the layer, so only the mean of many is a prediction. A state's shares are as the DFT code divides it among the atoms, and another division would give other shares.", "zero_of_the_shifts": "The blank only adds HfO₂ to HfO₂, which should shift nothing, yet its vacuum step lies 0.26 ± 0.05 V from that of the stack with no layer, for an unknown cause. So the zero of these shifts is unsure by about that much, and those from the blank were mostly more negative than the measured ones.", "threshold_shift_of_all_cells_V": {"mean": -0.461, "standard_error": 0.061, "cells": 122, "mean_from_the_stack_with_no_layer": -0.198}, "r2SCAN": {"vacuum_step_hafnia_less_silica_eV": -1.206, "slab_gap_eV": 1.63, "highest_filled_state_shares": {"O": 0.94, "Si": 0.01, "Hf": 0.03, "Ce": 0.02, "V": 0.0}, "lowest_empty_state_shares": {"O": 0.03, "Si": 0.0, "Hf": 0.0, "Ce": 0.97, "V": 0.0}, "threshold_shift_V": 0.2, "largest_force_left_eV_per_angstrom": 0.112, "dopants": {"Ce": {"effective_coordination_number": 4.62, "oxygen_bond_angstrom": 2.205, "share_of_its_oxygens_on_Si": 0.46, "share_of_its_oxygens_on_Hf": 0.33}, "V": {"effective_coordination_number": 4.14, "oxygen_bond_angstrom": 1.743, "share_of_its_oxygens_on_Si": 0.0, "share_of_its_oxygens_on_Hf": 0.56}}, "Si_O_Si_bridges": 41, "oxygens_on_one_Si": 14, "O_O_bonds": 0}, "structure_from_the_learned_potentials": {"cell_angstrom": [10.5, 10.5, 30.0], "elements": "O Si O Si O O O O O O Si O Si O O O O Si O Si O O O Si O O Si O O O O Si Si Si O O Si O Si O O O O O O O Si Si Si O Si O Si Si O Si O O O O Si O Si Si O O O O O O Si O O Hf O O Hf Hf Hf Hf O Hf O O Hf O Hf Hf Hf Hf O Hf O O O Hf O O Hf Hf O O O O O O O O O O O Hf Hf O O O O O Hf O Hf Hf O Hf Hf O O O Hf O O O O O O O Hf O O O O O O O O O O O O Ce O O O Ce O Ce O Ce O O V O Ce O O Ce O V O", "tags": "0111001110100100101001000110011000001110001100011101000001111011111110112112122221121222211112211221122221221212112122212112111222211211111212111111111111111111111111111", "positions_angstrom": [[3.092, 1.121, 7.832], [0.086, 8.042, 11.957], [5.153, 5.456, 10.236], [6.459, 9.44, 11.293], [2.183, 6.984, 6.041], [3.866, 6.94, 8.082], [1.45, 2.3, 9.741], [10.243, 7.318, 10.584], [4.123, 3.631, 11.971], [9.058, 6.115, 8.75], [4.238, 2.218, 12.815], [5.565, 9.463, 7.674], [1.804, 0.98, 8.798], [0.806, 4.908, 9.898], [3.583, 2.873, 6.018], [0.832, 9.074, 6.68], [9.574, 3.36, 10.611], [8.568, 6.41, 7.24], [2.41, 10.38, 9.851], [7.041, 9.083, 8.236], [3.903, 4.361, 8.315], [1.195, 3.452, 12.173], [1.005, 6.893, 8.353], [4.42, 4.039, 6.801], [9.868, 6.897, 6.35], [6.026, 8.62, 12.63], [9.239, 0.294, 11.553], [9.535, 0.22, 5.672], [8.294, 2.97, 8.301], [5.171, 10.313, 10.717], [5.791, 1.893, 13.012], [8.001, 0.454, 6.204], [0.483, 0.132, 6.406], [3.167, 1.306, 6.227], [6.786, 10.088, 5.466], [8.024, 4.979, 6.617], [0.697, 3.46, 10.624], [6.386, 4.912, 12.473], [4.935, 5.051, 11.821], [7.524, 7.674, 7.482], [7.779, 2.079, 6.026], [0.487, 0.898, 7.853], [7.004, 8.816, 9.839], [9.224, 5.032, 13.367], [7.997, 10.326, 7.733], [5.934, 3.531, 7.008], [3.774, 6.914, 6.437], [8.493, 2.434, 9.828], [3.579, 10.244, 10.996], [1.497, 7.272, 12.438], [7.532, 3.424, 6.949], [3.323, 8.757, 11.588], [3.947, 5.738, 9.188], [5.308, 9.598, 6.077], [4.627, 8.132, 5.726], [0.841, 7.464, 6.829], [4.285, 0.281, 5.66], [9.168, 0.933, 10.044], [7.77, 10.225, 11.851], [2.494, 1.209, 16.807], [0.111, 9.97, 16.374], [4.343, 5.45, 5.973], [0.023, 6.235, 9.436], [2.964, 7.188, 11.657], [7.191, 2.599, 10.746], [9.525, 7.689, 13.089], [3.317, 0.994, 12.049], [2.847, 6.413, 10.238], [10.477, 9.669, 11.712], [1.712, 0.873, 5.595], [9.088, 6.482, 14.083], [4.978, 1.538, 16.91], [3.76, 3.127, 22.527], [6.453, 8.381, 19.059], [6.974, 0.074, 15.593], [8.96, 8.373, 24.482], [1.243, 8.395, 19.156], [10.257, 3.122, 24.11], [2.346, 8.374, 23.009], [5.009, 3.122, 24.111], [6.48, 10.122, 22.719], [8.77, 7.216, 16.906], [0.206, 2.77, 19.301], [9.009, 6.622, 22.524], [9.11, 10.003, 20.461], [8.96, 1.375, 24.481], [10.257, 6.622, 24.109], [10.258, 10.121, 24.11], [7.594, 1.372, 23.006], [1.441, 4.625, 19.11], [2.602, 8.403, 20.814], [3.958, 2.952, 20.488], [7.593, 5.379, 16.906], [9.009, 10.121, 22.524], [3.711, 8.375, 24.485], [6.557, 4.98, 18.895], [5.42, 6.234, 15.205], [3.71, 4.879, 24.486], [2.344, 4.876, 23.01], [3.883, 6.648, 20.336], [7.791, 6.71, 18.901], [0.901, 4.873, 24.532], [3.71, 1.376, 24.484], [8.96, 4.874, 24.482], [1.232, 6.624, 22.721], [2.794, 2.99, 18.813], [9.01, 3.123, 22.523], [6.154, 8.372, 24.53], [6.866, 8.162, 16.97], [6.482, 3.122, 22.721], [10.274, 5.0, 20.226], [5.008, 10.122, 24.111], [1.277, 1.236, 18.518], [7.778, 8.379, 20.854], [6.153, 1.372, 24.532], [0.878, 2.957, 14.909], [1.231, 3.123, 22.722], [1.232, 10.124, 22.722], [7.595, 4.872, 23.006], [0.39, 10.367, 19.655], [2.344, 1.374, 23.01], [9.184, 6.671, 20.368], [2.898, 4.892, 14.818], [7.594, 8.373, 23.006], [4.069, 10.253, 20.436], [2.32, 6.578, 19.021], [8.339, 1.366, 20.866], [3.76, 10.124, 22.526], [5.008, 6.622, 24.11], [6.48, 6.622, 22.719], [3.76, 6.625, 22.526], [7.776, 4.917, 20.803], [5.174, 1.419, 20.378], [0.902, 8.373, 24.534], [7.963, 9.924, 18.804], [2.605, 1.342, 20.929], [8.965, 3.221, 20.286], [5.252, 6.704, 18.825], [2.604, 4.805, 20.861], [0.902, 1.372, 24.534], [10.36, 8.251, 20.708], [6.153, 4.871, 24.532], [5.265, 4.32, 17.23], [2.893, 10.273, 18.793], [7.793, 7.054, 14.82], [3.353, 2.238, 14.177], [1.58, 4.47, 17.132], [4.198, 9.578, 15.949], [5.324, 10.023, 18.416], [7.254, 0.888, 17.319], [10.107, 6.364, 15.383], [7.647, 3.199, 18.775], [6.784, 3.671, 14.93], [7.538, 3.173, 12.818], [4.005, 6.26, 12.484], [3.169, 3.328, 16.342], [0.702, 10.334, 14.887], [6.116, 8.492, 14.903], [10.184, 7.154, 18.438], [5.078, 4.638, 20.224], [4.0, 0.159, 17.188], [9.303, 9.032, 16.285], [1.081, 4.92, 14.095], [10.233, 0.877, 17.167], [1.199, 9.202, 17.298], [1.184, 1.391, 13.598], [5.086, 8.47, 20.583], [6.246, 4.956, 15.907], [9.555, 1.428, 12.677]]}, "structure_after_r2SCAN": {"cell_angstrom": [10.5, 10.5, 30.0], "elements": "O Si O Si O O O O O O Si O Si O O O O Si O Si O O O Si O O Si O O O O Si Si Si O O Si O Si O O O O O O O Si Si Si O Si O Si Si O Si O O O O Si O Si Si O O O O O O Si O O Hf O O Hf Hf Hf Hf O Hf O O Hf O Hf Hf Hf Hf O Hf O O O Hf O O Hf Hf O O O O O O O O O O O Hf Hf O O O O O Hf O Hf Hf O Hf Hf O O O Hf O O O O O O O Hf O O O O O O O O O O O O Ce O O O Ce O Ce O Ce O O V O Ce O O Ce O V O", "tags": "0111001110100100101001000110011000001110001100011101000001111011111110112112122221121222211112211221122221221212112122212112111222211211111212111111111111111111111111111", "positions_angstrom": [[3.092, 1.121, 7.832], [0.042, 7.979, 11.961], [5.153, 5.472, 10.225], [6.418, 9.39, 11.234], [2.183, 6.984, 6.041], [3.866, 6.94, 8.082], [1.454, 2.276, 9.757], [10.256, 7.315, 10.555], [4.093, 3.605, 11.923], [9.058, 6.115, 8.75], [4.176, 2.154, 12.701], [5.565, 9.463, 7.674], [1.804, 0.98, 8.798], [0.766, 4.874, 9.9], [3.583, 2.873, 6.018], [0.832, 9.074, 6.68], [9.545, 3.273, 10.589], [8.568, 6.41, 7.24], [2.362, 10.302, 9.786], [7.041, 9.083, 8.236], [3.903, 4.361, 8.315], [1.14, 3.398, 12.171], [1.005, 6.893, 8.353], [4.42, 4.039, 6.801], [9.868, 6.897, 6.35], [5.968, 8.484, 12.494], [9.172, 0.222, 11.539], [9.535, 0.22, 5.672], [8.294, 2.97, 8.301], [5.122, 10.228, 10.642], [5.709, 1.759, 12.88], [8.001, 0.454, 6.204], [0.483, 0.132, 6.406], [3.167, 1.306, 6.227], [6.786, 10.088, 5.466], [8.024, 4.979, 6.617], [0.661, 3.424, 10.624], [6.377, 4.875, 12.401], [4.91, 5.03, 11.795], [7.524, 7.674, 7.482], [7.779, 2.079, 6.026], [0.487, 0.898, 7.853], [7.025, 8.786, 9.822], [9.141, 4.859, 13.243], [7.997, 10.326, 7.733], [5.934, 3.531, 7.008], [3.774, 6.914, 6.437], [8.482, 2.352, 9.789], [3.531, 10.175, 10.922], [1.453, 7.23, 12.452], [7.532, 3.424, 6.949], [3.249, 8.725, 11.584], [3.947, 5.738, 9.188], [5.308, 9.598, 6.077], [4.627, 8.132, 5.726], [0.841, 7.464, 6.829], [4.285, 0.281, 5.66], [9.136, 0.842, 10.023], [7.695, 10.181, 11.858], [2.306, 0.97, 16.538], [-0.122, 9.743, 16.1], [4.343, 5.45, 5.973], [0.022, 6.22, 9.422], [2.916, 7.143, 11.658], [7.15, 2.48, 10.669], [9.428, 7.544, 13.011], [3.256, 0.961, 11.913], [2.816, 6.376, 10.234], [10.407, 9.608, 11.743], [1.712, 0.873, 5.595], [8.931, 6.306, 13.924], [4.782, 1.382, 16.78], [3.529, 2.893, 22.254], [6.237, 8.165, 18.854], [6.798, -0.027, 15.475], [8.73, 8.139, 24.209], [1.02, 8.158, 18.892], [10.027, 2.888, 23.837], [2.115, 8.141, 22.736], [4.779, 2.889, 23.838], [6.25, 9.889, 22.446], [8.563, 7.027, 16.713], [-0.033, 2.552, 18.99], [8.779, 6.388, 22.251], [8.914, 9.769, 20.202], [8.73, 1.141, 24.208], [10.026, 6.388, 23.836], [10.028, 9.888, 23.838], [7.364, 1.139, 22.733], [1.197, 4.427, 18.82], [2.377, 8.182, 20.534], [3.705, 2.732, 20.222], [7.397, 5.189, 16.699], [8.779, 9.888, 22.251], [3.481, 8.142, 24.212], [6.354, 4.775, 18.68], [5.169, 6.176, 15.063], [3.48, 4.645, 24.213], [2.114, 4.642, 22.737], [3.659, 6.422, 20.076], [7.582, 6.516, 18.668], [0.671, 4.639, 24.259], [3.48, 1.142, 24.211], [8.73, 4.64, 24.21], [1.002, 6.391, 22.448], [2.545, 2.793, 18.527], [8.78, 2.889, 22.25], [5.923, 8.138, 24.257], [6.646, 7.976, 16.75], [6.252, 2.888, 22.448], [10.049, 4.766, 19.968], [4.778, 9.888, 23.838], [1.053, 1.007, 18.247], [7.563, 8.155, 20.605], [5.922, 1.138, 24.26], [0.802, 2.772, 14.816], [1.001, 2.889, 22.45], [1.001, 9.891, 22.449], [7.365, 4.639, 22.733], [0.183, 10.136, 19.384], [2.114, 1.14, 22.737], [8.974, 6.444, 20.127], [2.857, 4.69, 14.658], [7.364, 8.139, 22.734], [3.846, 10.035, 20.178], [2.128, 6.355, 18.746], [8.13, 1.132, 20.554], [3.529, 9.89, 22.253], [4.778, 6.388, 23.837], [6.25, 6.388, 22.446], [3.53, 6.392, 22.253], [7.55, 4.68, 20.527], [4.94, 1.213, 20.123], [0.672, 8.139, 24.261], [7.792, 9.654, 18.539], [2.362, 1.117, 20.633], [8.759, 2.988, 20.022], [5.063, 6.486, 18.599], [2.356, 4.574, 20.579], [0.672, 1.138, 24.261], [10.15, 8.021, 20.45], [5.922, 4.638, 24.259], [5.049, 4.171, 17.017], [2.69, 10.056, 18.509], [7.583, 6.792, 14.614], [3.304, 2.091, 14.074], [1.376, 4.335, 16.83], [4.053, 9.42, 15.714], [5.116, 9.806, 18.198], [7.033, 0.754, 17.21], [9.906, 6.191, 15.263], [7.432, 2.965, 18.499], [6.461, 3.577, 14.729], [7.463, 3.063, 12.716], [3.979, 6.231, 12.47], [3.055, 3.116, 16.165], [0.523, 10.096, 14.638], [5.967, 8.341, 14.731], [9.993, 6.891, 18.196], [4.841, 4.405, 19.958], [3.81, -0.028, 16.971], [9.068, 8.811, 15.981], [0.968, 4.803, 14.15], [10.012, 0.647, 16.902], [0.95, 8.974, 17.042], [1.123, 1.25, 13.498], [4.859, 8.249, 20.348], [6.012, 4.872, 15.711], [9.49, 1.376, 12.634]]}, "run_times": ["melt and quench of 2 cells with the learned potential PET-MAD, 64 runs (169 atoms): 2,076 to 7,426 s each on 4 vCPUs (AMD EPYC, Intel Xeon).", "r²SCAN relaxation, 126 runs (169 atoms): 527 to 4,284 s each on 16 vCPUs (AMD EPYC, Intel Xeon).", "HSE06 single point, 4 runs (169 atoms): 1,064 to 1,341 s each on 16 vCPUs (AMD EPYC, Intel Xeon).", "r²SCAN relaxation, with no result as it passed its time limit: 21,604 s on 16 vCPUs (Intel Xeon)."]}